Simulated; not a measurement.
{"formula": "K4Er(P3O9)2Cl·3H2O", "space_group": "P6_3/m", "property": "Bader charges", "method": {"name": "r²SCAN, with Bader's analysis of the density", "program": "our DFT code", "known_error": "In our tests on ten compounds of lanthanides with 4f in the core, our DFT code's charge on the lanthanide was 0.03 to 0.08 e higher than VASP's, and no other element's differed by more."}, "notes": ["Sites are numbered by element in the order of the structure's list, and are given only where an element's atoms differ by 0.05 e or more.", "A Bader charge is not an oxidation state: in a salt it's usually smaller, and in an alloy it also counts how the atoms share the space.", "Our own script averages the atoms' charges, and gives any maximum of the density on a bond between two like atoms of a non-metal or metalloid to those atoms.", "The remaining notes are on the crystal's structure and ground state.", "Er is calculated as trivalent, with its 4f electrons held in the core, so their moment and levels are left out. Its PAW file is pslibrary's, regenerated with an added f projector that was set by agreement with VASP.", "The gap in r²SCAN is usually too narrow, but the 4f levels that are left out, above all Pr's and Tb's, can really lie inside a wide gap, and make the real one narrower still."], "structure": {"cell": {"a": 9.869, "c": 12.129}, "sites": [["K", "2b", 0, 0, 0], ["K", "6h", 0.3273, 0.0506, 0.25], ["Er", "2c", "1/3", "2/3", 0.25], ["H", "12i", 0.0233, 0.6343, 0.1857], ["P", "12i", 0.197, 0.481, 0.5086], ["O", "6h", 0.0554, 0.5978, 0.25], ["O", "12i", 0.0954, 0.3406, 0.5748], ["O", "12i", 0.1713, 0.6237, 0.5493], ["O", "12i", 0.1922, 0.4771, 0.1145], ["Cl", "2a", 0, 0, 0.25]], "relaxed_in": "r²SCAN", "starting_structure": "a calculated one from the Materials Project"}, "values": {"mean_charges_e": {"K": 0.89, "Er": 2.35, "H": 0.63, "P": 3.84, "O": -1.52, "Cl": -0.83}, "charges_of_unlike_sites_e": {"O1": -1.26, "O2": -1.54, "O3": -1.6, "O4": -1.55}, "mean_basin_volumes_Å3": {"K": 20.5, "Er": 12.1, "H": 1.8, "P": 2.9, "O": 16.3, "Cl": 37.6}}, "ground_state": {"method": "r²SCAN", "program": "our DFT code", "energy_above_hull_meV_per_atom": 23, "magnetic_order_without_4f_moments": "none"}, "run_times": {"this_property": ["Our DFT code, r²SCAN single point with Bader charges (78 atoms, 48 k-points): 54 s on 16 vCPUs (AMD EPYC)."]}}